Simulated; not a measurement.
{"formula": "Cs2AmCl4", "space_group": "I4/mmm", "property": "orbital make-up of the electronic states", "method": {"name": "r²SCAN+rVV10, with Löwdin's projections of the states", "program": "our DFT code", "known_error": "In our tests on 61 crystals, our DFT code and VASP agreed within 0.05 eV on a centre and 1 point on a share nine times in ten, but another choice of orbitals often changes a share by 10 to 60% of itself, and typically moves a centre by 0.1 eV, or by 0.3 for an early metal's d and 0.7 for a metal's p."}, "notes": ["Our DFT code projects the states on free atoms' orbitals, made orthogonal by Löwdin's method, and our own script averages over energy, so counts and shares are approximate.", "A shell's centre is the mean energy of the middle 80% of its filled states, over all its element's atoms, and its marks are the means around their 10% and 90% points. Its count includes its share of the bonds, so a formally empty shell has one too.", "Energies are from the valence-band top, and states are counted down to −12 eV, or −17 for Cs 5p, Am 6d and Cl 3p. A shell may have gaps between its marks, so its centre is a mean and needn't be a level. Weight in a distant band can pull a mark far out, and the centre too.", "In reality the 5f states of Am are much changed by spin–orbit coupling and by correlation, which are left out, so their figures are only a rough guide.", "The shares of the highest filled and the lowest empty state are means over any states that are degenerate with them. Those within 0.3 eV can differ, since a flatter band nearby can outweigh that state.", "The rest of the states lies in shells that aren't named, such as most elements' outer s, or in no orbital, as between the atoms. Most metals' empty p shells aren't projected on, so their neighbours' counts and shares take in part of that weight.", "The empty d shell of Cs isn't projected on, so the other atoms' shares take in part of that weight.", "The d shell of Am is wide enough to take in part of the neighbours' states, so its weight in the filled states can be too high.", "These states are calculated without spin–orbit coupling, which would split Cs 5p.", "The remaining notes are on the crystal's structure and ground state.", "Nearly all the compounds of Am from which the hull is built are copies of like elements' compounds, so a missing competing phase is likelier than usual.", "In our tests against measurement, r²SCAN bound trivalent americium too weakly, by about 0.8 eV for each Am atom, and tetravalent by 0.4. So it can make americium divalent where it really isn't.", "r²SCAN puts the filled 5f levels of americium too high and the empty ones too low, so the real gap may be much wider than r²SCAN's, as it was by 1.5 to 2 eV in our tests of three dioxides.", "The ground state's two gaps alone don't show whether spin–orbit coupling has inverted the bands.", "With spin–orbit coupling a gap in r²SCAN+rVV10 is usually too narrow, unless the bands are inverted, so it needn't be nearer the real one than the gap without.", "r²SCAN+rVV10 can choose the wrong magnetic order, or give one to a crystal that really has none."], "caution": "The crystal's structure or ground state is in some doubt; see the notes after the results.", "structure": {"cell": {"a": 5.547, "c": 17.234}, "sites": [["Cs", "4e", 0, 0, 0.3595], ["Am", "2a", 0, 0, 0], ["Cl", "4c", 0, 0.5, 0], ["Cl", "4e", 0, 0, 0.1643]], "relaxed_in": "r²SCAN+rVV10", "starting_structure": "a calculated one, made by putting other elements into a structure from the Materials Project or the Crystallography Open Database, with its cell estimated from like compounds, by learned potentials and a fit to DFT's volumes"}, "values": {"filled_shells": {"Cs 5p": {"electrons_per_atom": 6.0, "centre_eV": -10.51, "lower_mark_eV": -10.6, "upper_mark_eV": -10.5}, "Am 6d": {"electrons_per_atom": 1.1, "centre_eV": -5.86, "lower_mark_eV": null, "upper_mark_eV": -4.8}, "Am 5f": {"electrons_per_atom": 7.0, "centre_eV": -0.29, "lower_mark_eV": -0.6, "upper_mark_eV": -0.1}, "Cl 3p": {"electrons_per_atom": 5.5, "centre_eV": -5.29, "lower_mark_eV": -6.3, "upper_mark_eV": -4.7}}, "shares_within_0.3_eV_of_the_valence_band_top_percent": {"Am 5f": 95, "Cl 3p": 3, "the rest": 1}, "shares_within_0.3_eV_of_the_conduction_band_bottom_percent": {"Am 6d": 64, "Cl 3p": 2, "Am 5f": 1, "the rest": 33}, "shares_of_the_highest_filled_state_percent": {"Am 5f": 93, "Cl 3p": 7, "the rest": 1}, "shares_of_the_lowest_empty_state_percent": {"Am 6d": 92, "the rest": 8}, "other_spins_edge_below_the_valence_band_top_eV": 4.55, "other_spins_edge_above_the_conduction_band_bottom_eV": 0.17, "top_and_bottom_have_opposite_spins": false}, "ground_state": {"method": "r²SCAN+rVV10", "program": "our DFT code", "energy_above_hull_meV_per_atom": 39, "magnetic_order": "ferromagnetic", "kind_of_order_is_decided_in_this_method": false}, "notes_on_the_results": {"notes": ["Part of Am 6d lies far down, among the s bands, which pull its lower mark down to −8.1 eV, so that isn't given as a value.", "The highest energy at which Cs 5p holds most of the states is −10.40 eV, and the next band begins 3.10 eV above that.", "The remaining notes are on the crystal's structure and ground state.", "The magnetic order is undecided, since the lowest states are too close to rank with confidence."]}, "run_times": {"this_property": ["Our DFT code, r²SCAN+rVV10 single point with density of states (7 atoms, 6×6×6 k-mesh, 11×11×11 k-mesh for the density of states, spin-polarised): 39 s on 16 vCPUs (Intel Xeon)."]}}